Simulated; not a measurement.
{"property": "how strain changes a point defect's energies", "host": "bcc Ta", "formula": "Ta", "defect": "In on a site of Ta", "symbol": "In_Ta", "method": "Plane-wave PAW DFT, in a supercell of 128 sites with 6×6×6 k-points, Methfessel–Paxton smearing of 0.2 eV and the defect's own symmetry, at 0 K and without vibrations, dispersion or spin–orbit coupling. It started on that site and was rattled and relaxed, and no other site was searched. PBEsol relaxed the atoms to 0.005 eV/Å without strain, and to 0.01 at each strain of the series. r²SCAN and RPBE each moved the atoms again, without strain. Each method has its own lattice and elastic constants, and its cutoff's middle is 390 eV in PBEsol, 450 eV in r²SCAN and 390 eV in RPBE. Each relaxed cell was searched for lower electronic states of that symmetry. A strained one starts from the unstrained structure and magnetic order, so another form may come lower under strain. Dipoles come from the stress less the perfect supercell's, averaged over the defect's own symmetry.", "known_error": "On about 4×4×4 k-points the main method (PBEsol, or RPBE in Fe, Co and Ni) missed 63 measured volumes of solutes and vacancies in elemental metals by just over 25% of their mean size on average, with every clear sign right, which narrowly fails a mark that was set beforehand. It was worst in iron and for both vacancies that were checked, whose contractions came out about twice the measured ones. No compound was checked. The series' departures from straight lines depend on the k-mesh, and are unsure.", "definitions": "Strain and stress are positive in tension. The conventional cell's a lies along x and its b in the plane of x and y, and tensors are listed as xx, yy, zz, yz, xz and xy. The elastic dipole is minus the formation energy's slope in the strain, with the atoms' chemical potentials fixed. The relaxation volume is that energy's slope in the pressure, where 1 Å³ is 6.24 meV/GPa. It's the crystal's change of volume at a fixed number of sites. An atom's listed neighbours are only its nearest, and may leave out bonds that are over about a tenth longer. Under biaxial strain the crystal is a film on the named plane with a free face, and under uniaxial stress a bar along the named direction with free sides, both by linear elasticity.", "notes": [], "host_crystal": {"space_group": "Im-3m", "a_b_c_Å": {"PBEsol": [3.281, 3.281, 3.281], "r²SCAN": [3.304, 3.304, 3.304], "RPBE": [3.339, 3.339, 3.339]}, "volume_per_atom_Å3": {"PBEsol": 17.65, "r²SCAN": 18.04, "RPBE": 18.61}, "bulk_modulus_GPa": {"PBEsol": 206, "r²SCAN": 201, "RPBE": 186}, "elastic_constants_in_PBEsol_GPa": {"C11": 286, "C12": 166, "C44": 77}}, "structure_in_PBEsol": {"point_group_within_0.04_Å": "m-3m", "in_words": "One In has 8 Ta at 2.93 Å, and lies on a site of Ta, which in the perfect crystal has 8 neighbours at a mean 2.84 Å.", "nearest_atoms_Å": ["In 0.00 0.00 0.00", "Ta 1.69 1.69 -1.69", "Ta -1.69 -1.69 1.69", "Ta -1.69 -1.69 -1.69", "Ta -1.69 1.69 -1.69", "Ta 1.69 1.69 1.69", "Ta 1.69 -1.69 -1.69", "Ta 1.69 -1.69 1.69", "Ta -1.69 1.69 1.69"]}, "Bader_charges_and_volumes_in_PBEsol": "In -0.54 e and 19.7 Å³", "elastic_dipole_eV": {"PBEsol": [3.7, 3.7, 3.7, 0.0, 0.0, 0.0], "r²SCAN": [3.7, 3.7, 3.7, 0.0, 0.0, 0.0], "RPBE": [4.0, 4.0, 4.0, 0.0, 0.0, 0.0]}, "relaxation_volume_Å3": {"PBEsol": 2.9, "r²SCAN": 3.0, "RPBE": 3.4}, "slopes_of_the_formation_energy": {"meV_per_%_of_biaxial_strain": {"(1 1 0)": {"PBEsol": -36, "r²SCAN": -36, "RPBE": -39}}, "meV_per_%_of_strain_under_uniaxial_stress": {"[1 0 0]": {"PBEsol": -10, "r²SCAN": -9, "RPBE": -10}}}, "agreement_of_the_methods": "Each of the defect's volumes and slopes has 3 methods. Of the 3 that aren't close to zero, they agree on every sign, and their range is a median 9% of the largest size.", "series_in_PBEsol": {"hydrostatic_pressure": {"volume_change_%": [-1.5, 0.0, 1.5], "pressure_GPa": [3.18, 0.0, -3.0], "defect": {"change_in_formation_energy_meV": [55, 0, -57], "mean_distance_from_In_to_its_8_nearest_Ta_Å": [2.911, 2.93, 2.951]}}, "biaxial_strain_on_(1 1 0)": {"strain_%": [-2.0, -1.0, 0.0, 1.0, 2.0], "stress_GPa": [-6.45, -3.11, 0.0, 2.81, 5.25], "volume_change_per_unit_strain": 0.96, "defect": {"change_in_formation_energy_meV": [65, 34, 0, -37, -73], "mean_distance_from_In_to_its_8_nearest_Ta_Å": [2.904, 2.918, 2.93, 2.943, 2.954]}}, "uniaxial_stress_along_[1 0 0]": {"strain_%": [-1.0, 0.0, 1.0], "stress_GPa": [-1.66, 0.0, 1.61], "volume_change_per_unit_strain": 0.26, "defect": {"change_in_formation_energy_meV": [8, 0, -12], "mean_distance_from_In_to_its_8_nearest_Ta_Å": [2.927, 2.93, 2.934]}}}, "run_times": ["PBEsol relaxation, in the DFT code (128 atoms): 190 s on 32 vCPUs (AMD EPYC).", "PBEsol relaxation and search for lower states of the perfect supercell, in the DFT code (128 atoms): 123 s on 32 vCPUs (AMD EPYC).", "PBEsol relaxation and search for lower states, in the DFT code (128 atoms): 979 s on 32 vCPUs (Intel Xeon).", "PBEsol relaxations and searches for lower states under strain of the perfect supercell, in the DFT code, 3 runs (128 atoms): 315 to 1,614 s each on 32 vCPUs (AMD EPYC).", "PBEsol relaxations and searches for lower states under strain, in the DFT code, 3 runs (128 atoms): 1,162 to 4,773 s each on 32 vCPUs (AMD EPYC, AMD EPYC 9755, Intel Xeon).", "PBEsol relaxations and searches for lower states under strain, in the DFT code, in which at least one calculation stopped for want of memory (128 atoms): 1,171 s on 32 vCPUs (Intel Xeon).", "r²SCAN relaxation and search for lower states of the perfect supercell, in the DFT code (128 atoms): 304 s on 32 vCPUs (AMD EPYC).", "r²SCAN relaxation and search for lower states, in the DFT code (128 atoms): 1,051 s on 32 vCPUs (Intel Xeon).", "RPBE relaxation and search for lower states of the perfect supercell, in the DFT code (128 atoms): 116 s on 32 vCPUs (AMD EPYC).", "RPBE relaxation and search for lower states, in the DFT code (128 atoms): 829 s on 32 vCPUs (AMD EPYC)."]}